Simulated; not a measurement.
{"property": "adsorption energy beyond DFT", "adsorbate": "AlMe3", "adsorbate_name": "trimethylaluminium", "adsorbate_formula": "C3H9Al", "surface": "a free monolayer of WS₂", "series": ["Adsorption of the methylaluminium chlorides on a free monolayer of WS₂, changing the number of Cl", "Adsorption of compounds of Al on a free monolayer of WS₂, changing the ligands", "Adsorption of the compounds MMe3 on a free monolayer of WS₂, changing the central atom M", "Adsorption of AlMe3 on layered materials, changing the material"], "definition": "The energy of the slab with one adsorbate, less those of the relaxed clean slab and the free adsorbate, so that a negative one means binding. It has no zero-point, thermal or spin–orbit term.", "slab": "The sheet has the bulk crystal's lattice, and one atom is held so that it can't drift. Its cell has 32 S and 16 W, and one adsorbate on one side, which is 0.72 per nm².", "structures": "A value beyond DFT is from single points on r²SCAN+rVV10's lattice and structures, and not at its own minimum. The structure with the adsorbate is the lowest found in which it stays whole, from poses that learned potentials proposed. Its Al is near enough to the surface's S for a long or partial bond.", "methods": {"RPA": "Exact exchange and the RPA's correlation on PBEsol's orbitals, with PAW, cutoffs of 570 eV for the orbitals and 200 eV for the response, and the DFT code's own corrections for that cutoff and for the mesh. It takes the whole slab, without spin, in a cell 18 Å high, with the k-point (0.5, 0.5), and the free adsorbate in a box. rSE adds renormalised single excitations.", "the functionals": "Plane-wave PAW DFT, with a dipole correction and Gaussian smearing of 0.01 eV, extrapolated to none. r²SCAN+rVV10 relaxed the slabs at a cutoff of 570 eV with a shifted 2×2 mesh. rev-vdW-DF2, RPBE-D3, HSE06-D3 and ωB97M-V are self-consistent single points on those structures, at 510 eV (570 for ωB97M-V). D3 is the dftd3 library's, with zero damping for RPBE and Becke–Johnson damping for HSE06. The free adsorbate is in a box, at Γ, relaxed from a conformer that the learned potential OrbMol chose. The DFT code's cutoffs are the middle of a smooth edge, and its single points have its search for lower electronic states. The slab's runs have no spin, and that with the adsorbate was tested for a magnetic state."}, "known_errors": {"beyond DFT": "This sort of face and adsorbate is unchecked against measurements. In 76 adsorptions on covalent faces, mostly weak ones (with a median of 0.4 eV), correcting a cluster to CCSD(T) moved RPA+rSE by 0.03 eV (6%) on average, and the RPA alone lay 0.09 eV (17%) from the result. In tests of convergence alone, a finer mesh or a higher response cutoff moved the RPA by 0.01 eV (1%) on average.", "the functionals": "Against 9 measured energies of hydrocarbons, N₂ and CO on graphite or graphene, r²SCAN+rVV10 passed our check. It missed them by 0.01 eV on average (3% of their mean), and changes between like cases by 0.02 eV (7%). The other methods' errors in the energies were 6% in rev-vdW-DF2 and 6% in RPBE-D3. None of those adsorbates had Al, so this case counts as unchecked. In 76 adsorptions of molecules on silicon and, less often, its oxide and nitride, mostly weak ones, the mean differences from our values corrected to CCSD(T) were 8% (0.05 eV) for r²SCAN+rVV10, 10% for rev-vdW-DF2, 12% for ωB97M-V, 15% for RPBE-D3 and 17% for HSE06-D3. In 70 random cases, two searches that were at least as thorough as this one differed by over 0.05 eV in five (by up to 1.2 eV, or about 50%), and in a sixth only one of them found a minimum with the molecule whole. So a lower structure is missed in a few per cent or more. In 25 cases, 1.3 to 2 times the area moved the energy by 0.02 eV on average (1%), and 0.19 at most. In 27 cases on nine crystalline faces, a slab half as thick again moved it by 0.01 eV on average (1%) and 0.08 at most, but on rutile TiO₂(110) the thickness moved it by up to 0.3 eV (12%)."}, "notes": ["The energies count from a single molecule, but its vapour can be largely dimers or larger clusters, from which it would bind less strongly."], "adsorption_energy_eV": {"RPA+rSE": -0.53, "RPA": -0.4, "r²SCAN+rVV10": -0.53, "rev-vdW-DF2": -0.5, "RPBE-D3": -0.6, "HSE06-D3": -0.8, "ωB97M-V": -0.61}, "agreement": "All the methods agree on the sign.", "parts_of_RPA+rSE_eV": {"without_correlation": 0.61, "RPA_correlation": -1.01, "single_excitations": -0.13}, "structure": {"about": "In Å, from the slab's nearest atom, with z along the outward normal.", "cell_ang": [[12.682, 0.0, 0.0], [-6.341, 10.983, 0.0], [0.0, 0.0, 24.0]], "adsorbate": ["Al 0.00 0.00 2.86", "C 1.22 1.51 3.14", "H 2.18 1.42 2.64", "H 1.43 1.53 4.22", "H 0.80 2.49 2.89", "C -1.92 0.30 3.14", "H -2.32 1.18 2.63", "H -2.05 0.48 4.21", "H -2.55 -0.56 2.88", "C 0.70 -1.81 3.14", "H 0.13 -2.60 2.64", "H 1.75 -1.94 2.89", "H 0.61 -2.01 4.22"], "nearest_atoms_of_the_slab": ["S 0.00 0.00 0.00", "S -3.18 0.00 -0.02", "S 1.59 2.76 -0.02", "S 1.59 -2.75 -0.02", "S -1.59 2.75 -0.01", "S 3.17 0.00 -0.01", "S -1.59 -2.75 -0.01", "S -4.76 2.74 -0.01", "S 0.00 -5.49 -0.02", "S 4.75 2.75 -0.02"]}, "run_times": ["the RPA on PBEsol's orbitals, in the DFT code, 2 runs (48 to 61 atoms): 38 to 43 s each on one H200.", "the RPA on PBEsol's orbitals, for the free adsorbate, in the DFT code (13 atoms): 27 s on one H100."]}